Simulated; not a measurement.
{"formula": "Re3S4Br", "space_group": "P2_1/c", "property": "spin–orbit splittings at the band edges", "method": {"name": "r²SCAN with spin–orbit coupling", "program": "dft", "known_error": "In our tests on 11 semiconductors with no atom heavier than tellurium, r²SCAN's split-off energies were typically 5% under the measured ones (in Carrier and Wei, arXiv:cond-mat/0403409), while its gaps are usually too narrow, and its spin splittings have had only one test against measurement (Sakano et al., arXiv:1205.3005)."}, "notes": ["The bands, and so the gap, were made self-consistent with spin–orbit coupling, with no atom moved.", "The crystal has an inversion, which with time reversal keeps every level twofold, so no band's spins are split.", "Coordinates of k are in the reciprocal axes of the conventional cell.", "The remaining notes are on the crystal's structure and ground state.", "The gap in r²SCAN is typically 20 to 30% too narrow, by our tests."], "structure": {"cell": {"a": 6.411, "b": 11.572, "c": 11.27, "beta": 113.59}, "sites": [["Re", "4e", 0.0327, 0.0638, 0.1556], ["Re", "4e", 0.0348, 0.1446, 0.9428], ["Re", "4e", 0.3065, 0.5226, 0.5617], ["S", "4e", 0.2232, 0.7122, 0.4681], ["S", "4e", 0.2746, 0.0585, 0.8479], ["S", "4e", 0.2836, 0.5952, 0.7541], ["S", "4e", 0.3471, 0.1693, 0.1493], ["Br", "4e", 0.0975, 0.1413, 0.3862]], "relaxed_in": "r²SCAN", "starting_structure": "a calculated one from the Materials Project"}, "values": {"r²SCAN_gap_without_the_coupling_eV": 1.9, "r²SCAN_gap_with_the_coupling_eV": 1.83, "valence_top_at": "near k = (0.13, 0.26, 0.25)", "conduction_bottom_at": "Γ", "valence_spin_splitting_meV": 0, "valence_spin_splitting_coefficient_α_eV_Å": 0, "conduction_spin_splitting_meV": 0, "conduction_spin_splitting_coefficient_α_eV_Å": 0}, "measured": ["Measured on Re6S8Br2 (phase not stated): band gap 1.7 eV (probable indirect transition, photocurrent action spectrum)."], "ground_state": {"method": "r²SCAN", "program": "dft", "energy_above_hull_meV_per_atom": 0, "magnetic_order": "none"}, "notes_on_the_results": {"notes": ["Without the coupling, neither edge is a threefold level that lies clear of the other bands, so no split-off energy is given."]}, "run_times": {"this_property": ["r²SCAN+SOC single point with band energies (32 atoms, 12 k-points, with a search for the band edges): 1.8 h on 16 vCPUs (Intel Xeon)."]}}